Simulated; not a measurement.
{"formula": "Ag5BiS6", "space_group": "C2/m", "property": "electric field gradients and quadrupole couplings", "method": {"name": "r²SCAN", "program": "dft", "known_error": "In our tests on 74 crystals, 83 quadrupole couplings of various elements lay typically 10% from the measured ones, and within 25% four times in five, though small ones can be far off."}, "notes": ["The gradients are for atoms at rest. Vzz is the tensor's principal value of largest size. A coupling is the size of eQVzz/h, for the isotope's tabulated quadrupole moment Q (Stone, IAEA, INDC(NDS)-0833, 2021, and for Bi arXiv:2503.19488). A site's number counts its element's sites in the structure's order. The gradients are calculated with harder PAW data than usual, which can change the gradients at elements other than Bi by about a tenth.", "Spin–orbit coupling is left out, which can move the gradients at and beside Bi. In our tests it moved some heavy elements' by next to nothing, and Bi's in Bi₂Se₃ by over half."], "structure": {"cell": {"a": 6.978, "b": 11.11, "c": 6.906, "beta": 114.39}, "sites": [["Ag", "2a", 0, 0, 0], ["Ag", "4g", 0, 0.3326, 0], ["Ag", "4h", 0, 0.1606, 0.5], ["Bi", "2d", 0, 0.5, 0.5], ["S", "4i", 0.2932, 0, 0.7674], ["S", "8j", 0.1875, 0.1652, 0.2565]], "relaxed_in": "r²SCAN", "starting_structure": "a calculated one from the Alexandria database"}, "values": {"sites": {"Ag1": {"Vzz_1e21_V_per_m2": 3.91, "asymmetry": 0.37}, "Ag2": {"Vzz_1e21_V_per_m2": 7.95, "asymmetry": 0.27}, "Ag3": {"Vzz_1e21_V_per_m2": -8.85, "asymmetry": 0.17}, "Bi": {"Vzz_1e21_V_per_m2": -11.8, "asymmetry": 0.3, "Vzz_axis": "towards a neighbouring S", "isotope": "209Bi", "quadrupole_coupling_size_MHz": 120, "highest_NQR_line_MHz": 19.8}, "S1": {"Vzz_1e21_V_per_m2": -5.85, "asymmetry": 0.11, "isotope": "33S", "quadrupole_coupling_size_MHz": 9.82, "highest_NQR_line_MHz": 4.92}, "S2": {"Vzz_1e21_V_per_m2": -4.77, "asymmetry": 0.09, "isotope": "33S", "quadrupole_coupling_size_MHz": 8.0, "highest_NQR_line_MHz": 4.01}}}, "ground_state": {"method": "r²SCAN", "program": "dft", "energy_above_hull_meV_per_atom": 70, "magnetic_order": "none"}, "notes_on_the_results": {"notes": ["By Löwdin's projections, Bi's p orbital along the axis of Vzz holds 0.75 electrons, and the two across it 0.73 each on average. These counts move charge from anions to cations, so they compare only between sites with like neighbours, and to about 0.03 electron. In our tests an imbalance of under 0.2 electron followed the gradient poorly.", "At Ag1, Ag2, Ag3, S1 and S2, a coarser mesh of k-points may change the gradient by up to a quarter, or by 0.04 × 10²¹ V/m² where it is small."]}, "run_times": {"this_property": ["r²SCAN single point with electric field gradients, 2 runs (12 atoms, 800 eV cutoff): 36 s (360 k-points) and 71 s (756 k-points) on 16 vCPUs (Intel Xeon).", "r²SCAN single point (12 atoms, 360 k-points): 26 s on 16 vCPUs (Intel Xeon).", "Together these used 35 vCPU-minutes."]}}